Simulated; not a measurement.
{"formula": "EuLuCuS3", "space_group": "Cmcm", "property": "magnetic ordering temperature, exchange couplings and magnons", "method": {"name": "r²SCAN+U (U = 5.4 eV on Eu) linear response, with a classical Monte Carlo", "program": "The DFT code and UppASD 6.0.2", "known_error": "It gave 0.5 to 2.9 times the measured one, and came within a quarter for none."}, "notes": ["These values belong to the calculated collinear order, which may well not be the real one, and another order would have others.", "The spins are turned slightly, with all the electrons free to relax, and the energy is mapped on E = −Σ J e·e over pairs of unit vectors, so a positive J favours parallel spins.", "The Curie–Weiss temperature is much rougher than an ordering temperature, and can have the wrong sign where couplings compete.", "A coupling's neighbours are the number of such pairs that an atom of its first site has, on average.", "With the same couplings, quantum spins S would have mean-field and Curie–Weiss temperatures (S + 1)/S times as large as these classical ones.", "The model leaves out the spins' dipolar energy, which matters where they order at a few kelvin.", "With a U the couplings and magnons may still be too strong. Classical spins order too low, which can hide that in the temperature.", "The remaining notes are on the crystal's structure and ground state.", "r²SCAN can make the volume of a compound of divalent Eu 5% too small.", "r²SCAN puts europium's filled 4f states too high, so the real gap may be much wider than r²SCAN's.", "r²SCAN can choose the wrong magnetic order, or give one to a crystal that really has none."], "caution": "The crystal's structure or ground state is in some doubt; see the notes after the results.", "structure": {"cell": {"a": 3.863, "b": 12.779, "c": 9.981}, "sites": [["Eu", "4c", 0, 0.2504, 0.25], ["Lu", "4a", 0, 0, 0], ["Cu", "4c", 0, 0.5269, 0.25], ["S", "4c", 0, 0.9225, 0.25], ["S", "8f", 0, 0.3631, 0.5664]], "relaxed_in": "r²SCAN", "starting_structure": "a calculated one from the Materials Project"}, "values": {"curie_temperature_K": 6.7, "mean_field_temperature_K": 13, "curie_weiss_temperature_K": 13, "model_keeps_the_order": true, "magnon_bandwidth_meV": 1.8, "spin_wave_stiffness_meV_Å2": 2.3, "exchange_stiffness_pJ_per_m": 0.05, "mean_spins_with_what_they_induce_μB": {"Eu": 7.0}, "chief_couplings": [{"pair": "Eu–Eu", "distance_Å": 3.86, "neighbours": 2, "J_meV": 1.39}, {"pair": "Eu–Eu", "distance_Å": 5.35, "neighbours": 4, "J_meV": 0.09}, {"pair": "Eu–Eu", "distance_Å": 6.68, "neighbours": 4, "J_meV": 0.04}]}, "ground_state": {"method": "r²SCAN", "program": "dft", "energy_above_hull_meV_per_atom": 0, "magnetic_order": "ferromagnetic", "kind_of_order_is_decided_in_this_method": false}, "notes_on_the_results": {"notes": ["Europium's couplings are weak, so they can be sensitive to the PAW data, to the U, and to the orbitals on which that acts, which here are orthogonalised pseudo-atomic ones.", "In this calculation it is an insulator.", "All of one atom's couplings add up to: Eu +3.40 meV. The model fades them out between 7 and 14 Å, and each sum is of the faded ones, though the chief couplings are given whole.", "In the model this order is stable against every small turn, so no spiral, canting or other order lies lower.", "The magnons are from linear spin-wave theory without anisotropy. Their stiffness is the geometric mean of three principal values that run from 1.3 to 6.6 meV Å².", "The response is on a k-mesh of 96 points, with a smearing of 0.05 eV.", "The remaining notes are on the crystal's structure and ground state.", "The magnetic order is undecided, since the lowest states are too close to rank with confidence."]}, "run_times": {"this_property": ["r²SCAN+U single point (12 atoms, 80 k-points, spin-polarised, light settings): 38 s on 4 vCPUs (Intel Xeon).", "r²SCAN+U single point with exchange couplings (12 atoms, 96 k-points, spin-polarised): 3.5 min on 8 vCPUs (Intel Xeon).", "UppASD, classical Heisenberg Monte Carlo temperature scan with the model's ground state and spin waves (2 spins and 90 couplings per cell, supercells of some thousands of spins): 93 s on 2 vCPUs (AMD EPYC).", "Together these used 34 vCPU-minutes."]}}